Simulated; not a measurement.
{"series": "dissociative adsorption, as the reaction changes (crystal: InN; face: (10-10); cover of the other sites: none; at two bonded surface atoms (bare In and bare N))", "what_changes": "the reaction", "about": "These values are gathered from the members' own records, and the series may have further members that aren't given here. A pair of members is compared in the methods that have both. The methods disagree on it if two put it in opposite orders, each by more than any stated margin, and it's otherwise too close to tell if one is within that margin. Signs are counted likewise. A percentage is null where the mean size is within the margin. Agreement between methods doesn't show that they're right.", "quantities": [{"quantity": "the barrier from the lowest earlier minimum on the surface to the saddle, in eV"}, {"quantity": "the largest rise on the whole way from the reactants to the products, any desorption included, in eV"}, {"quantity": "the saddle's energy from the gas, in eV", "methods_and_checks": ["Plane-wave PAW DFT on slabs in the DFT code, with no zero-point terms. A learned potential proposed the structures, r²SCAN+rVV10 converged them, and any other method is a single point on those. This sort of step missed our check against measurements. Against 3 measured activation energies of hydrides' and HCl's sticking on Si(001) and Ge(001), with zero-point terms added and the lowest of our mechanisms for each, r²SCAN+rVV10 was off by 0.33 eV on average (98% of their mean size), and too low in each. On the same structures the error was 0.26 eV (77%) in HSE06-D3(BJ), 0.21 eV (62%) in rev-vdW-DF2, 0.19 eV (57%) in RPBE. An apparent activation energy of sticking is only a rough measure of the saddle's energy from the gas. RPBE has no dispersion term, so can put a state that dispersion binds, as it does a large adsorbed molecule, far too high. The methods' agreement is therefore also counted without it."], "members": [{"member": "Al(CH₃)₃(g) → Al(CH₃)₂* + CH₃*", "note": "A path with no barrier was found."}, {"member": "AlCl₃(g) → AlCl₂* + Cl*", "note": "Its own record lists a doubt. Its saddle is very loose, or another motion's.", "r²SCAN+rVV10": -3.29, "HSE06-D3(BJ)": -3.46, "rev-vdW-DF2": -2.87, "RPBE": -1.93}, {"member": "B(C₂H₅)₃(g) → B(C₂H₅)₂* + C₂H₅*", "r²SCAN+rVV10": -1.57, "HSE06-D3(BJ)": -1.75, "rev-vdW-DF2": -1.2, "RPBE": 0.36}, {"member": "CBr₄(g) → CBr₃* + Br*", "note": "Its own record lists a doubt.", "r²SCAN+rVV10": -0.71, "HSE06-D3(BJ)": -0.71, "rev-vdW-DF2": -0.43, "RPBE": 0.54}, {"member": "C₃H₈(g) → CH(CH₃)₂* + H*", "note": "No path was found."}, {"member": "Ga(CH₃)₃(g) → Ga(CH₃)₂* + CH₃*", "r²SCAN+rVV10": -1.86, "HSE06-D3(BJ)": -1.97, "rev-vdW-DF2": -1.45, "RPBE": -0.37}, {"member": "Ga(C₂H₅)₃(g) → Ga(C₂H₅)₂* + C₂H₅*", "note": "In its lowest product a fragment is also bonded to a further atom of the surface, and other members may have missed such a form. Its reaction energy is for the product in which Ga(C₂H₅)₂ goes to the In atom and C₂H₅ to the N atom, and its other values are for a path on which Ga(C₂H₅)₂ goes to the N atom and C₂H₅ to the In atom.", "r²SCAN+rVV10": -2.13, "HSE06-D3(BJ)": -2.29, "rev-vdW-DF2": -1.67, "RPBE": -0.25}, {"member": "GaCl₃(g) → GaCl₂* + Cl*", "note": "No saddle was found, and the barrier is unknown."}, {"member": "GeH₄(g) → GeH₃* + H*", "note": "Its own record lists a doubt. Its barrier is out of a deeper well, in which a bond has already changed.", "r²SCAN+rVV10": -0.29, "HSE06-D3(BJ)": -0.37, "rev-vdW-DF2": -0.2, "RPBE": 0.33}, {"member": "H₂O(g) → OH* + H*", "note": "A path with no barrier was found."}, {"member": "In(CH₃)₃(g) → In(CH₃)₂* + CH₃*", "note": "A path with no barrier was found."}, {"member": "Mg(C₅H₅)₂(g) → MgC₅H₅* + C₅H₅*", "note": "Its own record lists a doubt. Its path starts with one bond already parted, for which no saddle was located. Its path starts with a bond already parted, so its barrier may be only a later part's. Its saddle is very loose, or another motion's.", "r²SCAN+rVV10": -2.59, "HSE06-D3(BJ)": -2.8, "rev-vdW-DF2": -2.32, "RPBE": -0.79}, {"member": "NH₂N(CH₃)₂(g) → NH₂* + N(CH₃)₂*", "note": "Its own record lists a doubt. In its lowest product a fragment is also bonded to a further atom of the surface, and other members may have missed such a form. The program warned of one of its states in HSE06-D3(BJ).", "r²SCAN+rVV10": 0.46, "HSE06-D3(BJ)": 0.79, "rev-vdW-DF2": 0.31, "RPBE": 1.51}, {"member": "NH₃(g) → NH₂* + H*", "r²SCAN+rVV10": -0.7, "HSE06-D3(BJ)": -0.71, "rev-vdW-DF2": -0.57, "RPBE": -0.16}, {"member": "N₂H₄(g) → NH₂* + NH₂*", "note": "In its lowest product a fragment is also bonded to a further atom of the surface, and other members may have missed such a form.", "r²SCAN+rVV10": -0.04, "HSE06-D3(BJ)": 0.46, "rev-vdW-DF2": 0.06, "RPBE": 0.72}, {"member": "N₂H₄(g) → N₂H₃* + H*", "r²SCAN+rVV10": -1.26, "HSE06-D3(BJ)": -1.18, "rev-vdW-DF2": -1.05, "RPBE": -0.39}, {"member": "PH₃(g) → PH₂* + H*", "note": "Its reaction energy is for the product in which PH₂ goes to the In atom and H to the N atom, and its other values are for a path on which PH₂ goes to the N atom and H to the In atom.", "r²SCAN+rVV10": -0.51, "HSE06-D3(BJ)": -0.51, "rev-vdW-DF2": -0.4, "RPBE": 0.19}, {"member": "SiH₂Cl₂(g) → SiH₂Cl* + Cl*", "note": "A path with no barrier was found."}, {"member": "SiH₄(g) → SiH₃* + H*", "r²SCAN+rVV10": -0.27, "HSE06-D3(BJ)": -0.42, "rev-vdW-DF2": -0.14, "RPBE": 0.28}, {"member": "Si₂H₆(g) → SiH₃* + SiH₃*", "note": "No path was found."}, {"member": "Zn(C₂H₅)₂(g) → ZnC₂H₅* + C₂H₅*", "note": "A path with no barrier was found."}], "agreement": {"margin": 0.03, "all methods but RPBE": {"on_each_member's_sign": {"agree": 12, "disagree": 1}, "on_each_pair's_order": {"agree": 75, "disagree": 1, "too_close_to_tell": 2}}, "all methods": {"on_each_member's_sign": {"agree": 7, "disagree": 6}, "on_each_pair's_order": {"agree": 65, "disagree": 10, "too_close_to_tell": 3}}, "HSE06-D3(BJ) against r²SCAN+rVV10": {"on_each_member's_sign": {"agree": 12, "disagree": 1}, "on_each_pair's_order": {"agree": 76, "disagree": 0, "too_close_to_tell": 2}, "mean_difference": -0.0123, "mean_absolute_difference_as_percent_of_the_mean_size": 12.6, "mean_absolute_difference_in_changes_between_members_as_percent_of_their_mean_size": 17.4}, "rev-vdW-DF2 against r²SCAN+rVV10": {"on_each_member's_sign": {"agree": 12, "disagree": 1}, "on_each_pair's_order": {"agree": 75, "disagree": 0, "too_close_to_tell": 3}, "mean_difference": 0.218, "mean_absolute_difference_as_percent_of_the_mean_size": 20.0, "mean_absolute_difference_in_changes_between_members_as_percent_of_their_mean_size": 15.5}, "RPBE against r²SCAN+rVV10": {"on_each_member's_sign": {"agree": 7, "disagree": 6}, "on_each_pair's_order": {"agree": 65, "disagree": 9, "too_close_to_tell": 4}, "mean_difference": 1.14, "mean_absolute_difference_as_percent_of_the_mean_size": 94.4, "mean_absolute_difference_in_changes_between_members_as_percent_of_their_mean_size": 47.2}}}, {"quantity": "the adsorption energy, in eV", "methods_and_checks": ["Plane-wave PAW DFT on slabs in the DFT code, with no zero-point terms. A learned potential proposed the structures, r²SCAN+rVV10 converged them, and any other method is a single point on those. This sort of step missed our check against measurements. Against 3 measured activation energies of hydrides' and HCl's sticking on Si(001) and Ge(001), with zero-point terms added and the lowest of our mechanisms for each, r²SCAN+rVV10 was off by 0.33 eV on average (98% of their mean size), and too low in each. On the same structures the error was 0.26 eV (77%) in HSE06-D3(BJ), 0.21 eV (62%) in rev-vdW-DF2, 0.19 eV (57%) in RPBE. An apparent activation energy of sticking is only a rough measure of the saddle's energy from the gas. RPBE has no dispersion term, so can put a state that dispersion binds, as it does a large adsorbed molecule, far too high. The methods' agreement is therefore also counted without it."], "members": [{"member": "Al(CH₃)₃(g) → Al(CH₃)₂* + CH₃*", "r²SCAN+rVV10": -2.47, "HSE06-D3(BJ)": -2.6, "rev-vdW-DF2": -2.05, "RPBE": -0.95}, {"member": "AlCl₃(g) → AlCl₂* + Cl*", "note": "Its own record lists a doubt.", "r²SCAN+rVV10": -3.82, "HSE06-D3(BJ)": -4.07, "rev-vdW-DF2": -3.36, "RPBE": -2.39}, {"member": "B(C₂H₅)₃(g) → B(C₂H₅)₂* + C₂H₅*", "r²SCAN+rVV10": -1.88, "HSE06-D3(BJ)": -2.01, "rev-vdW-DF2": -1.58, "RPBE": -0.02}, {"member": "CBr₄(g) → CBr₃* + Br*", "note": "Its own record lists a doubt.", "r²SCAN+rVV10": -1.29, "HSE06-D3(BJ)": -1.35, "rev-vdW-DF2": -1.09, "RPBE": -0.15}, {"member": "C₃H₈(g) → CH(CH₃)₂* + H*", "r²SCAN+rVV10": -0.54, "HSE06-D3(BJ)": -0.57, "rev-vdW-DF2": -0.37, "RPBE": 0.28}, {"member": "Ga(CH₃)₃(g) → Ga(CH₃)₂* + CH₃*", "r²SCAN+rVV10": -1.93, "HSE06-D3(BJ)": -2.03, "rev-vdW-DF2": -1.52, "RPBE": -0.43}, {"member": "Ga(C₂H₅)₃(g) → Ga(C₂H₅)₂* + C₂H₅*", "note": "In its lowest product a fragment is also bonded to a further atom of the surface, and other members may have missed such a form. Its reaction energy is for the product in which Ga(C₂H₅)₂ goes to the In atom and C₂H₅ to the N atom, and its other values are for a path on which Ga(C₂H₅)₂ goes to the N atom and C₂H₅ to the In atom.", "r²SCAN+rVV10": -2.24, "HSE06-D3(BJ)": -2.36, "rev-vdW-DF2": -1.78, "RPBE": -0.29}, {"member": "GaCl₃(g) → GaCl₂* + Cl*", "note": "In its lowest product a fragment is also bonded to a further atom of the surface, and other members may have missed such a form.", "r²SCAN+rVV10": -3.61, "HSE06-D3(BJ)": -3.8, "rev-vdW-DF2": -3.13, "RPBE": -2.13}, {"member": "GeH₄(g) → GeH₃* + H*", "note": "Its own record lists a doubt. Its barrier is out of a deeper well, in which a bond has already changed.", "r²SCAN+rVV10": -0.44, "HSE06-D3(BJ)": -0.51, "rev-vdW-DF2": -0.34, "RPBE": 0.11}, {"member": "H₂O(g) → OH* + H*", "note": "In its lowest product a fragment is also bonded to a further atom of the surface, and other members may have missed such a form.", "r²SCAN+rVV10": -0.87, "HSE06-D3(BJ)": -0.82, "rev-vdW-DF2": -0.72, "RPBE": -0.4}, {"member": "In(CH₃)₃(g) → In(CH₃)₂* + CH₃*", "r²SCAN+rVV10": -2.04, "HSE06-D3(BJ)": -2.1, "rev-vdW-DF2": -1.62, "RPBE": -0.45}, {"member": "NH₂N(CH₃)₂(g) → NH₂* + N(CH₃)₂*", "note": "Its own record lists a doubt. In its lowest product a fragment is also bonded to a further atom of the surface, and other members may have missed such a form.", "r²SCAN+rVV10": -2.07, "HSE06-D3(BJ)": -2.01, "rev-vdW-DF2": -1.83, "RPBE": -0.89}, {"member": "NH₃(g) → NH₂* + H*", "r²SCAN+rVV10": -1.47, "HSE06-D3(BJ)": -1.46, "rev-vdW-DF2": -1.33, "RPBE": -0.9}, {"member": "N₂H₄(g) → NH₂* + NH₂*", "note": "In its lowest product a fragment is also bonded to a further atom of the surface, and other members may have missed such a form.", "r²SCAN+rVV10": -1.92, "HSE06-D3(BJ)": -1.81, "rev-vdW-DF2": -1.74, "RPBE": -1.03}, {"member": "N₂H₄(g) → N₂H₃* + H*", "r²SCAN+rVV10": -1.92, "HSE06-D3(BJ)": -1.81, "rev-vdW-DF2": -1.74, "RPBE": -1.03}, {"member": "PH₃(g) → PH₂* + H*", "note": "Its reaction energy is for the product in which PH₂ goes to the In atom and H to the N atom, and its other values are for a path on which PH₂ goes to the N atom and H to the In atom.", "r²SCAN+rVV10": -1.21, "HSE06-D3(BJ)": -1.23, "rev-vdW-DF2": -1.17, "RPBE": -0.61}, {"member": "SiH₄(g) → SiH₃* + H*", "r²SCAN+rVV10": -0.47, "HSE06-D3(BJ)": -0.56, "rev-vdW-DF2": -0.37, "RPBE": 0.07}, {"member": "Zn(C₂H₅)₂(g) → ZnC₂H₅* + C₂H₅*", "r²SCAN+rVV10": -1.75, "HSE06-D3(BJ)": -1.86, "rev-vdW-DF2": -1.29, "RPBE": -0.28}], "agreement": {"margin": 0.03, "all methods but RPBE": {"on_each_member's_sign": {"agree": 18, "disagree": 0}, "on_each_pair's_order": {"agree": 134, "disagree": 13, "too_close_to_tell": 6}}, "all methods": {"on_each_member's_sign": {"agree": 14, "disagree": 3, "too_close_to_tell": 1}, "on_each_pair's_order": {"agree": 107, "disagree": 38, "too_close_to_tell": 8}}, "HSE06-D3(BJ) against r²SCAN+rVV10": {"on_each_member's_sign": {"agree": 18, "disagree": 0}, "on_each_pair's_order": {"agree": 140, "disagree": 4, "too_close_to_tell": 9}, "mean_difference": -0.0567, "mean_absolute_difference_as_percent_of_the_mean_size": 5.3, "mean_absolute_difference_in_changes_between_members_as_percent_of_their_mean_size": 10.8}, "rev-vdW-DF2 against r²SCAN+rVV10": {"on_each_member's_sign": {"agree": 18, "disagree": 0}, "on_each_pair's_order": {"agree": 140, "disagree": 6, "too_close_to_tell": 7}, "mean_difference": 0.273, "mean_absolute_difference_as_percent_of_the_mean_size": 15.4, "mean_absolute_difference_in_changes_between_members_as_percent_of_their_mean_size": 16.7}, "RPBE against r²SCAN+rVV10": {"on_each_member's_sign": {"agree": 14, "disagree": 3, "too_close_to_tell": 1}, "on_each_pair's_order": {"agree": 114, "disagree": 30, "too_close_to_tell": 9}, "mean_difference": 1.14, "mean_absolute_difference_as_percent_of_the_mean_size": 64.0, "mean_absolute_difference_in_changes_between_members_as_percent_of_their_mean_size": 53.7}}}, {"quantity": "the reaction energy, in eV"}]}